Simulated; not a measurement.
{"what": "Modifying a surface, as before an etch: added I, on bare NiSi(010), in the setting Pnma, whose b is the shortest axis", "coverage": "12 I atoms in the cell, which is 10.6 per nm², or 3 for each (1×1) cell of the unreconstructed face", "series": "The coverage changes, through 1, 4, 8 and 12 in the cell.", "method": "Plane-wave PAW DFT in our DFT code, with a smooth cutoff centred on 570 eV, a shifted 3×3 mesh, a dipole correction, and Gaussian smearing of 0.2 eV, extrapolated to zero. Slabs and gases were relaxed in r²SCAN+rVV10. RPBE and rev-vdW-DF2 are single points on the r²SCAN+rVV10 structures and lattice, and of those only rev-vdW-DF2 has dispersion. The cell keeps the untreated lattice, so a modified layer can be strained. Energies have no zero-point, thermal or spin–orbit terms, and none is a barrier. Each slab's energy had a search for lower electronic states, spin-polarised ones included. Each gas is the lowest of a few shapes, in each functional's own lowest spin, which needn't be the measured ground state.", "starting_surface": "Ni₄₀Si₄₀, over 112.9 Å². The slab was cut from the bulk crystal, with 5 atomic layers. The lowest 2 are held at the bulk's places. This five-layer slab takes a (1×2) distortion of up to 0.5 Å, which is calculated and not a measured one, and an adsorbate can change it.", "search": "Basin hopping with short anneals, on the learned potentials PET-MAD-XS and PET-MAD-S (1.6), which have no spin, tried 11,324 structures, with the added atoms on the surface, in its bonds and beneath it. From the lowest, 200 more were tried on another learned potential. In at least one round the lowest there didn't count, as part of its layer had come off or stood too high. The lowest structures with other added elements were also tried here, first on a learned potential. The surface's own atoms could move, but none was added or lost. A structure didn't count if a molecule had come off, if two like added atoms had bonded, if one lay among the held atoms, or if it stood over 6 Å above the starting top. As that limit had refused lower structures here, a last search of 2,935 more, and then on the other potential, allowed 9 Å. DFT calculated 26 of them and relaxed 15, with PET-MAD-S choosing the optimiser's steps. DFT ranked them without spin, apart from the few that had a search for lower states, and then tried 23 of the others again with spin. The lowest in this cell needn't be the real surface's form, nor one that it can reach.", "known_errors": "This surface's values haven't been checked against measurements. On elemental metals, r²SCAN+rVV10 overbound 14 measured adatoms by a mean 12% of their bonds (0.41 eV), and RPBE erred by 5%. Against nine measured enthalpies of reactions among main-group gases, the bare electronic energies were off by a mean 2% (0.16 eV) in r²SCAN+rVV10, 8% in RPBE, 5% in rev-vdW-DF2 and 2% in HSE06. Against four of tungsten's fluorides, which also lack spin–orbit coupling, r²SCAN+rVV10 overbound by a mean 7% (0.9 eV). Removal energies haven't been checked against measurements, and aren't etch rates. They can jump by several eV between coverages, with how well the hole heals. Of about 1,600 whose remaining atoms another calculation also reached, a fifth were over 10% lower with the rest in its lowest known form. RPBE's removal energies can be far below the others'. In one test each on Si, TiN and HfO₂, relaxing the slabs in RPBE at its own volume raised them by 1, 5 and 19% (up to 0.65 eV), which closed under a fifth of that difference. A second search, twice as hard and from another seed, ended over 0.05 eV a cell above or below the first in 3 of 78 plain overlayers, and in 33 of 76 rebuilt layers. Those 33 differed by a median 3% of the mean reaction energy (0.04 eV), and four by over 10%. On the same structures and one k-point, VASP differed from our DFT code by a mean 0.7% in both 173 reaction energies (0.01 eV) and 100 removal energies (0.03 eV). Lower structures can still have been missed. A rebuilt layer's shift of levels depends on the structure that its search ended in, which all the methods share. In 76 such layers a second search moved it by a mean 22% (0.24 eV) in r²SCAN+rVV10, and by up to 2 eV, with a change of sign. It moved 78 plain overlayers' shifts by a mean 4%, and seven of those by 0.05 to 0.5 eV.", "lowest_structure_in_r²SCAN+rVV10": "Back bonds broken in the cell: 14. Added atoms that lie beneath a neighbour: 1. Atoms other than H, N, O, S and halogens that lie over 1.2 Å from the starting places that they best match: 1 Ni (up to 2.3 Å) and 2 Si (up to 7.4 Å; 2 lifted by over 1.5 Å, and at most 5.1). New bonds among the surface's own atoms: 1 Si–Si and 2 Ni–Si.", "reaction_energies_eV (negative is downhill)": [{"reaction": "1/2 I₂(g) → I(surface)", "mean_from_the_starting_surface": {"r²SCAN+rVV10": -1.19, "RPBE": -0.57, "rev-vdW-DF2": -1.05}, "methods_on_its_sign": "they agree", "mean_from_8_to_12_in_the_cell": {"r²SCAN+rVV10": -0.4, "RPBE": 0.04, "rev-vdW-DF2": -0.28}}, {"reaction": "I(g) → I(surface)", "mean_from_the_starting_surface": {"r²SCAN+rVV10": -2.23, "RPBE": -1.57, "rev-vdW-DF2": -2.17}, "methods_on_its_sign": "they agree"}, {"reaction": "HI(g) → I(surface) + 1/2 H₂(g)", "mean_from_the_starting_surface": {"r²SCAN+rVV10": -1.14, "RPBE": -0.53, "rev-vdW-DF2": -1.04}, "methods_on_its_sign": "they agree"}], "taking_off_an_atom": {"about": "The energy to take one atom of the surface into the gas, alone or with ligands from within 5 Å. PET-MAD-S ranked up to 12 unlike atoms that have enough within that reach, mostly with only their own and the nearest others, and DFT relaxed what the easiest of those left behind. That had no further search, so each value is an upper bound on its reaction's energy in this cell. A lone atom was taken from a modified site. Bonds and moves are net changes, since a like atom can drop into the hole. Only these products were tried.", "from_this_surface": [{"leaves_as": "Ni(g)", "its_unpaired_electrons_in_r²SCAN+rVV10": 2, "energy_eV": {"r²SCAN+rVV10": 5.51, "RPBE": 4.61, "rev-vdW-DF2": 5.52}, "methods_on_the_sign": "they agree", "bonds_cut": {"Ni–Si": 3, "Ni–I": 1}, "atoms_tried": 7, "largest_move_of_the_rest_Å": 1.46}, {"leaves_as": "NiI₂(g)", "its_unpaired_electrons_in_r²SCAN+rVV10": 2, "energy_eV": {"r²SCAN+rVV10": 3.26, "RPBE": 1.17, "rev-vdW-DF2": 3.27}, "methods_on_the_sign": "they agree", "bonds_cut": {"Ni–Si": 5, "Si–I": 2, "Ni–I": 1}, "net_bonds_gained_by_the_rest": {"Ni–Si": 1, "Si–Si": 3}, "its_ligands": "It had none of its 2 ligands, and took 2 from other atoms.", "atoms_tried": 8, "largest_move_of_the_rest_Å": 1.89, "with_the_rest_in_its_lowest_known_form": {"about": "Another calculation reached a lower structure of the remaining atoms, by taking NiI₂ off the surface with added I (12 in the cell), in another structure of that surface. Getting there from this one may take several hops, which weren't calculated.", "energy_eV": {"r²SCAN+rVV10": 3.12, "RPBE": 1.59, "rev-vdW-DF2": 3.28}}}, {"leaves_as": "SiI₄(g)", "its_unpaired_electrons_in_r²SCAN+rVV10": 0, "energy_eV": {"r²SCAN+rVV10": 0.96, "RPBE": -0.7, "rev-vdW-DF2": 0.88}, "methods_on_the_sign": "they disagree, though the two with dispersion agree", "bonds_cut": {"Ni–I": 1}, "its_ligands": "It had 4 of its 4 ligands already.", "atoms_tried": 2, "largest_move_of_the_rest_Å": 0.29}], "from_the_starting_surface": [{"leaves_as": "Ni(g)", "its_unpaired_electrons_in_r²SCAN+rVV10": 2, "energy_eV": {"r²SCAN+rVV10": 5.79, "RPBE": 5.2, "rev-vdW-DF2": 5.89}, "methods_on_the_sign": "they agree", "bonds_cut": {"Ni–Si": 4}, "atoms_tried": 3, "largest_move_of_the_rest_Å": 0.39, "with_the_rest_in_its_lowest_known_form": {"about": "Another calculation reached a lower structure of the remaining atoms, by taking NiO off the surface with added O (1 in the cell). Getting there from this one may take several hops, which weren't calculated.", "energy_eV": {"r²SCAN+rVV10": 5.63, "RPBE": 5.11, "rev-vdW-DF2": 5.75}}}]}, "the_modified_layer": {"about": "All in r²SCAN+rVV10, as means over each group. For the surface's own atoms, two numbers are the values before and after the modification. Bonds are judged by distance. A back bond joins two of the starting surface's atoms, other than H and terminal groups, and counts as broken once it's 25% longer or another atom has gone into it. ICOHP (more negative for a stronger covalent bond, and not a bond energy) and the bond order ICOBI come from our DFT code's own, still provisional projection, and compare only between bonds of the same elements. Bader's charges are left out where their basins are in doubt. Löwdin's depend on the projection, and show only trends.", "added_atoms": [{"atoms": "5 I, bonded to 1 Si", "height_over_those_Å": 1.11, "Bader_charge_e": -0.49, "Löwdin_charge_e": -0.06, "I–Si": {"length_Å": 2.467, "range_Å": [2.43, 2.52], "ICOHP_eV": -5.26, "ICOBI": 0.92}}, {"atoms": "3 I, bonded to 1 Ni and 1 Si", "height_over_those_Å": 1.61, "Bader_charge_e": -0.4, "Löwdin_charge_e": 0.02, "I–Ni": {"length_Å": 2.623, "range_Å": [2.55, 2.73], "ICOHP_eV": -1.59, "ICOBI": 0.26}, "I–Si": {"length_Å": 2.544, "ICOHP_eV": -4.31, "ICOBI": 0.74}}, {"atoms": "2 I, bonded to 2 Ni", "height_over_those_Å": 2.08, "Bader_charge_e": -0.29, "Löwdin_charge_e": -0.2, "I–Ni": {"length_Å": 2.601, "range_Å": [2.52, 2.72], "ICOHP_eV": -1.57, "ICOBI": 0.27}}, {"atoms": "1 I, bonded to 2 Ni and 1 Si", "height_over_those_Å": 1.94, "Bader_charge_e": -0.26, "Löwdin_charge_e": 0.07, "I–Ni": {"length_Å": 2.737, "range_Å": [2.65, 2.82], "ICOHP_eV": -0.95, "ICOBI": 0.17}, "I–Si": {"length_Å": 2.646, "ICOHP_eV": -3.23, "ICOBI": 0.55}}, {"atoms": "1 I, bonded to 1 Ni and 1 Si, with at least one of those over 0.6 Å above it", "height_over_those_Å": 0.1, "Bader_charge_e": -0.4, "Löwdin_charge_e": 0.0, "I–Ni": {"length_Å": 2.789, "ICOHP_eV": -0.99, "ICOBI": 0.14}, "I–Si": {"length_Å": 2.494, "ICOHP_eV": -4.81, "ICOBI": 0.81}}], "lowest_and_highest_added_atom_over_the_starting_top_Å": [1.71, 6.18], "mean_distance_to_the_nearest_like_added_atom_Å": {"I": 3.75}, "the_surface's_atoms": [{"atoms": "4 Ni, bonded to 1 I of the added atoms", "rise_Å": -0.01, "Bader_charge_e": [-0.41, -0.4], "change_of_Löwdin_charge_e": -0.01, "back_bonds_an_atom": {"before": 4.5, "kept": 3.8, "broken": 0.8}, "kept_back_bonds": {"to": "Si", "length_Å": [2.282, 2.242], "ICOHP_eV": [-2.15, -2.3], "ICOBI": [0.355, 0.357]}}, {"atoms": "3 Ni, bonded to 2 I of the added atoms", "rise_Å": 0.15, "Bader_charge_e": [-0.37, -0.21], "change_of_Löwdin_charge_e": -0.02, "back_bonds_an_atom": {"before": 4.7, "kept": 3.3, "broken": 1.3}, "kept_back_bonds": {"to": "Si", "length_Å": [2.291, 2.294], "ICOHP_eV": [-2.06, -2.12], "ICOBI": [0.34, 0.351]}}, {"atoms": "3 Si, bonded to 1 I of the added atoms", "rise_Å": -0.1, "Bader_charge_e": [0.29, 0.73], "change_of_Löwdin_charge_e": 0.1, "back_bonds_an_atom": {"before": 5.0, "kept": 4.3, "broken": 0.7, "new": {"Si": 0.3}}, "kept_back_bonds": {"to": "Ni, Si", "length_Å": [2.372, 2.289], "ICOHP_eV": [-2.1, -2.29], "ICOBI": [0.342, 0.349]}}, {"atoms": "1 lifted Si, bonded to 3 I of the added atoms", "rise_Å": 2.66, "Bader_charge_e": [0.3, 1.31], "change_of_Löwdin_charge_e": 0.44, "back_bonds_an_atom": {"before": 5.0, "kept": 1.0, "broken": 4.0}, "kept_back_bonds": {"to": "Ni", "length_Å": [2.333, 2.2], "ICOHP_eV": [-2.27, -3.25], "ICOBI": [0.379, 0.518]}}, {"atoms": "1 lifted Si, bonded to 4 I of the added atoms", "rise_Å": 5.09, "Bader_charge_e": [0.3, 1.87], "change_of_Löwdin_charge_e": 0.72, "back_bonds_an_atom": {"before": 5.0, "kept": 0.0, "broken": 5.0}}], "broken_back_bonds_in_the_cell": 14}, "levels_eV": {"work_function_before_and_after": {"r²SCAN+rVV10": [4.78, 4.82], "RPBE": [4.55, 4.64], "rev-vdW-DF2": [4.87, 4.9]}, "its_change": {"r²SCAN+rVV10": 0.04, "RPBE": 0.09, "rev-vdW-DF2": 0.03}}, "other_structures": {"others_that_r²SCAN+rVV10_relaxed_to_within_0.01_to_0.2_eV_a_cell": 1, "some_with_other_sites_or_bonds (which needn't be the next lowest)": [{"r²SCAN+rVV10_energy_above_this_one_eV_a_cell": 0.55, "added_atoms": "5 I bonded to 1 Si; 4 I bonded to 1 Ni and 1 Si; 1 I bonded to 1 Ni; 1 I bonded to 1 Ni and 1 Si, with at least one of those over 0.6 Å above it; 1 I bonded to 2 Ni. Broken bonds of the surface's own: 18. New ones: 6."}, {"r²SCAN+rVV10_energy_above_this_one_eV_a_cell": 0.7, "added_atoms": "4 I bonded to 1 Ni and 1 Si, with at least one of those over 0.6 Å above it; 4 I bonded to 1 Si; 2 I bonded to 1 Ni; 2 I bonded to 1 Ni and 1 Si. Broken bonds of the surface's own: 14. New ones: 3."}]}, "structure": {"about": "Relaxed in r²SCAN+rVV10, in Cartesian Å, and without its 32 deepest atoms.", "cell": [[10.179, 0.0, 0.0], [0.0, 11.095, 0.0], [0.0, 0.0, 26.0]], "added": ["I 0.14 10.33 14.79", "I 3.67 1.13 14.53", "I 3.49 8.29 14.00", "I 7.29 1.95 13.02", "I 0.60 3.28 12.71", "I 1.84 10.77 11.25", "I 7.83 5.27 11.02", "I 3.80 3.33 10.70", "I 8.73 8.82 10.68", "I 1.42 6.32 10.59", "I 5.73 11.09 10.56", "I 5.01 7.44 10.33"], "others": ["Si 2.30 10.39 13.67", "Si 8.79 2.90 11.24", "Ni 8.85 2.34 9.12", "Ni 2.41 4.58 8.73", "Ni 7.55 9.98 8.70", "Ni 5.03 9.36 8.66", "Ni 2.39 9.99 8.63", "Si 9.32 0.30 8.62", "Si 1.52 7.88 8.57", "Ni 7.68 4.49 8.55", "Si 6.66 2.48 8.54", "Ni 4.93 3.84 8.51", "Si 0.59 3.28 8.50", "Ni 10.02 9.33 8.50", "Si 4.11 0.30 8.49", "Si 4.24 5.97 8.44", "Si 3.47 8.79 7.08", "Si 6.07 5.15 7.07", "Ni 7.68 1.04 7.06", "Si 3.30 3.24 7.06", "Si 8.42 8.71 7.03", "Si 0.91 10.65 7.03", "Si 6.04 10.55 7.03", "Ni 5.10 1.70 7.02", "Ni 2.58 1.08 7.01", "Si 0.87 5.16 7.00", "Ni 2.59 6.61 6.99", "Si 8.61 3.29 6.97", "Ni 0.04 1.69 6.95", "Ni 0.05 7.27 6.92", "Ni 7.72 6.60 6.84", "Ni 5.14 7.30 6.81", "Ni 5.03 3.82 5.43", "Ni 2.48 10.03 5.38", "Si 6.72 2.29 5.36", "Ni 10.11 9.38 5.36", "Ni 10.15 3.80 5.35", "Si 1.64 2.30 5.34", "Si 4.15 0.46 5.33", "Ni 7.58 4.48 5.33", "Ni 2.48 4.51 5.32", "Ni 5.03 9.38 5.32", "Si 9.27 5.98 5.32", "Si 1.62 7.88 5.32", "Ni 7.58 10.06 5.31", "Si 9.25 0.45 5.31", "Si 6.74 7.89 5.30", "Si 4.17 5.97 5.29"]}, "run_times": ["r²SCAN+rVV10 relaxation of the starting surface in our DFT code, with other functionals' single points (80 atoms): 3,146 s on 16 vCPUs (Intel Xeon).", "r²SCAN+rVV10 relaxations of a gas in our DFT code, with other functionals' single points, 7 runs (1 to 5 atoms): 29 to 3,287 s each on 8 vCPUs (AMD EPYC, Intel Xeon).", "relaxations with the treatment undone, on the learned potential PET-MAD-S (1.6): 23 s on 32 vCPUs (AMD EPYC 9755).", "r²SCAN+rVV10 relaxations of the surfaces that products leave behind, in our DFT code, with other functionals' single points, 2 runs (79 to 89 atoms): 815 to 5,122 s each on 32 vCPUs (AMD EPYC 9755, Intel Xeon).", "basin hopping on the learned potentials PET-MAD-XS and PET-MAD-S (1.6), 3 runs (92 atoms): 1,743 to 2,256 s each on 16 vCPUs (AMD EPYC, Intel Xeon).", "random changes to structures, with no calculation, 2 runs: 5 to 6 s each on 4 vCPUs (Intel Xeon).", "relaxations with a learned potential, and not DFT, 3 runs (92 atoms): 2 to 24 s each on one shared H100.", "r²SCAN+rVV10 relaxations of a coverage's candidates in our DFT code, with other functionals' single points, 4 runs (92 atoms): 2,486 to 3,587 s each on 32 vCPUs (AMD EPYC, AMD EPYC 9755)."]}